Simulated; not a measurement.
{"formula": "PtTe", "space_group": "R-3m", "property": "dilute substitutional solute", "of": {"solute": "Si"}, "method": {"name": "r²SCAN+rVV10 supercell, relaxed in a fixed cell and corrected for its strain", "program": "dft", "known_error": "In pure non-magnetic metals, plain r²SCAN missed 22 measured heats of solution by 0.13 eV on average and up to 0.5, 32 changes of volume by 0.6 Å³ and up to 3.8, with transition metals' the worst, and 18 bindings with a vacancy by 0.07 eV and up to 0.2, and all three heats at saturation were 0.3 to 0.7 eV too high; no compound was checked."}, "notes": ["One atom of Si took the place of one of Te or Pt in a supercell of 48 atoms that repeats every 10.7 Å, and the atoms were relaxed in the fixed cell. Each of two unlike sites was calculated.", "The values leave out spin–orbit coupling."], "caution": "The crystal's structure or ground state is in some doubt; see the notes after the results.", "values": {"replaces": "Te", "heat_of_solution_from_its_element_eV": -0.63, "chemical_potential_of_the_replaced_atom_for_that_heat_from_its_element_eV": -0.73, "heat_of_solution_at_saturation_eV": 1.58, "change_of_volume_Å3_per_solute_atom": -1.7}, "structure": {"cell": {"a": 3.964, "c": 20.212}, "sites": [["Pt", "6c", 0, 0, 0.1301], ["Te", "6c", 0, 0, 0.4024]], "relaxed_in": "r²SCAN+rVV10", "starting_structure": "a measured one from the Crystallography Open Database"}, "ground_state": {"method": "r²SCAN+rVV10", "program": "dft", "energy_above_hull_meV_per_atom": 0, "magnetic_order": "none"}, "notes_on_the_results": {"notes": ["Its heat of solution on Te is −0.63 eV, counted from Si (space group Fd-3m), so dissolving it gives off heat. That is for the growth of the host that favours the solute most, with a chemical potential, counted from the element at 0 K, of −0.73 eV for Te, in equilibrium with elemental Pt. The heat would be 0.95 eV on Pt, in the growth that favours each. So those differences needn't be site preferences. The Si prefers the site of Te to that of Pt by 1.66 eV where the host is grown poorest in Te, and the site of Te to that of Pt by 1.50 eV where it is poorest in Pt. At saturation the heat on Te is 1.58 eV, with chemical potentials, counted from the elements at 0 K, of −2.12 eV for Si and −0.65 eV for Te, in equilibrium with solid Pt₃Te₄ from the Materials Project and solid Pt₅Si₂ from our own calculations. That heat depends on how stable solid Pt₅Si₂ really is, for which only a predicted structure was used. The higher the heat at saturation, the less dissolves.", "With the Si on Te, relaxing moves the nearest atoms: 3 Pt by under 0.01 Å. The Si ends 1.30 Å off the site, and as nearest neighbours has 6 Pt at 2.33 to 2.63 Å. By the cell's stress and the host's bulk modulus, each atom of Si would shrink the crystal by 1.7 Å³, or 7% of a mean atom's volume. This state has no moments, and no run started with one on the solute.", "On Pt the Si would change the volume by −0.7 Å³, and has 3 Pt at 2.51 Å and 3 Te at 2.76 Å.", "No site between the atoms was calculated. Each cell was relaxed again after the Si had been pushed 0.3 Å off its place, so that no symmetry could hold it. That gained no more than 0.02 eV. A lower form may still have been missed. Zero-point motion and the entropy of vibrations are left out.", "The remaining notes are on the crystal's structure and ground state.", "Learned potentials relaxed some other structures of this formula and put them higher, and DFT didn't calculate them, so one may still be lower."]}, "run_times": {"this_property": ["Choice of a supercell: 4 s on 16 vCPUs (AMD EPYC).", "r²SCAN+rVV10 single point (4 atoms, 1,800 k-points): 27 s on 16 vCPUs (AMD EPYC).", "r²SCAN+rVV10 single point, 6 runs: from 28 s (4 atoms, 1,800 k-points) to 2.7 min (48 atoms, 150 k-points) on 16 vCPUs (AMD EPYC), summing to 8.5 min.", "r²SCAN+rVV10 relaxation in a fixed cell, 6 runs (48 atoms, 16 k-points): from 53 s (4 steps) to 83 s (6 steps) on 16 vCPUs (AMD EPYC), summing to 6.9 min.", "Together these used 4.2 vCPU-hours.", "Its runs, timed or not, include those on the perfect crystal, but not any shared ones behind its elements' energies and its competing phases."]}}